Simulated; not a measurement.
{"formula": "Cd3ZnTe4", "space_group": "I-42m", "property": "vacancy", "of": {"defect": "Te vacancy", "charge": 0}, "method": {"name": "r²SCAN+rVV10 supercell, relaxed in a fixed cell", "program": "dft", "known_error": "In 25 pure metals the vacancy's energy was 0.3 eV from the measured one on average and up to 1.1 eV off, and five vacancies other than O's in compounds with a gap were 0.2 to 1.1 eV too low; no alloy or metallic compound was checked, and of magnetic compounds only two oxides, whose O vacancies were 0.3 and 0.9 eV too high."}, "notes": ["It is in a supercell of 64 atoms that repeats every 12.8 Å.", "In the compound the chemical potential of Te is at most its element's, and wherever it is lower, the vacancy costs less by as much.", "Only the neutral defect was calculated, though in a crystal with a gap a charged one may cost less.", "The values leave out spin–orbit coupling.", "The remaining notes are on the crystal's structure and ground state.", "The gap in r²SCAN+rVV10 is typically 20 to 30% too narrow, by our tests.", "With spin–orbit coupling a gap in r²SCAN+rVV10 is usually too narrow, so it needn't be nearer the real one than the gap without."], "structure": {"cell": {"a": 6.409, "c": 12.79}, "sites": [["Cd", "2a", 0, 0, 0], ["Cd", "4d", 0, 0.5, 0.25], ["Zn", "2b", 0, 0, 0.5], ["Te", "8i", 0.2377, 0.2377, 0.3803]], "relaxed_in": "r²SCAN+rVV10", "starting_structure": "a calculated one from the Alexandria database"}, "values": {"formation_energy_with_its_atom_put_in_its_element_eV": 2.72, "the_same_with_no_atom_moved_eV": 3.92, "element_as": "trigonal Te (space group P3_121)", "change_of_net_moment_muB": 0.0}, "ground_state": {"method": "r²SCAN+rVV10", "program": "dft", "energy_above_hull_meV_per_atom": 4, "magnetic_order": "none"}, "notes_on_the_results": {"notes": ["Relaxing moves the nearest atoms: 1 Zn by 0.68 Å outwards; 3 Cd by 0.75 Å inwards on average. The distances that shorten by 0.4 Å or more, to under 3.6 Å, are 3 Cd–Cd from 4.53 to 3.12 Å.", "The crystal's gap in r²SCAN+rVV10 is 1.30 eV, and the vacancy leaves no level deep in it, and no free electrons or holes. Its filled levels lie in the valence band or near it, so any electrons that it frees lie that low, which doesn't rule out a deep donor.", "The final run's finer k-points raised the vacancy's energy by 0.15 eV, which is included. A learned potential (PET-OMat) gave DFT its first guess. It also pushed the atoms around this vacancy to look for other minima, and the lowest that it reached in that way led DFT to the same energy as another starting structure. From the undistorted crystal, DFT reached the same energy."]}, "run_times": {"this_property": ["The learned potential PET-OMat, relaxations of a supercell with a vacancy (63 atoms, 1 defect position): 38 s on 16 vCPUs (Intel Xeon).", "r²SCAN+rVV10 relaxation in a fixed cell, 4 runs (4 k-points): from 53 s (63 atoms, 4 steps) to 1.7 min (63 atoms, 10 steps) on 16 vCPUs (AMD EPYC), summing to 5.7 min.", "r²SCAN+rVV10 single point, 8 runs (63 atoms): from 34 s (4 k-points) to 1.8 min (16 k-points) on 16 vCPUs (AMD EPYC), summing to 8.1 min.", "r²SCAN+rVV10 single point, 2 runs (8 atoms): 5 s (32 k-points) and 13 s (128 k-points) on 4 vCPUs.", "Together these used 3.9 vCPU-hours.", "Its runs, timed or not, include those on the perfect crystal, but not any shared ones behind its element's energy."]}}